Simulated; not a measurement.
{"formula": "KNbF6", "space_group": "P4_2/mcm", "property": "dielectric response", "method": {"name": "r²SCAN perturbation theory, at 0 K", "program": "dft", "known_error": "In our tests against measurements, in r²SCAN, electronic permittivities under 5, in transition metals' compounds, were typically 10% off (4 crystals), and static ones under 20 were 4% off (85, mostly measured at room temperature)."}, "notes": ["The indices and the reflectance, at normal incidence, hold well below the gap and above the vibrations, and the polarisability is by Clausius and Mossotti's relation. A single permittivity is a mean over directions, and the single index and the reflectance follow from the mean electronic permittivity. The principal indices are listed lowest first, and the birefringence is their spread.", "Tensors have x along a and y in the plane of a and b, and a Born tensor is that of the atom at its site's listed position, with a row for each direction of the field. An element's sites are numbered in the structure's order.", "The listed frequencies are harmonic, at Γ and transverse, with each degenerate set given once, and a negative one is imaginary. Stability away from Γ wasn't calculated.", "The remaining notes are on the crystal's structure and ground state.", "The gap of a halide in r²SCAN is typically 25 to 35% too narrow, by our tests."], "caution": "Some of these results are doubtful; see the notes after them.", "values": {"static_permittivity": 7.83, "electronic_permittivity": 2.05, "ionic_permittivity": 5.78, "refractive_index": 1.43, "principal_refractive_indices": [1.43, 1.43, 1.438], "birefringence": 0.008, "reflectance_below_the_gap": 0.032, "electronic_polarisability_Å3_per_formula_unit": 8.31, "static_permittivity_tensor": [[7.6, 0, 0], [0, 7.6, 0], [0, 0, 8.31]], "electronic_permittivity_tensor": [[2.05, 0, 0], [0, 2.05, 0], [0, 0, 2.07]], "born_charges_e": [{"site": "K", "mean": 1.31, "tensor": [[1.34, 0, 0], [0, 1.34, 0], [0, 0, 1.25]]}, {"site": "Nb", "mean": 4.92, "tensor": [[4.82, -0.04, 0], [-0.04, 4.82, 0], [0, 0, 5.12]]}, {"site": "F1", "mean": -1.03, "tensor": [[-1.24, -0.67, 0], [-0.67, -1.24, 0], [0, 0, -0.6]]}, {"site": "F2", "mean": -1.05, "tensor": [[-0.92, -0.4, -0.49], [-0.4, -0.92, -0.49], [-0.53, -0.53, -1.29]]}], "infrared_active_frequencies_cm-1": [34, 76, 126, 137, 165, 214, 222, 224, 580, 591, 611], "permittivity_that_each_adds": [2.06, 1.66, 0.02, 0.71, 0.31, 0.11, 0.16, 0.07, 0.14, 0.24, 0.29], "other_optical_frequencies_cm-1": [-22, 36, 54, 72, 91, 102, 122, 136, 140, 155, 253, 254, 259, 264, 272, 285, 549, 550, 569, 675, 676, 688], "highest_polar_longitudinal_frequency_cm-1": 696}, "structure": {"cell": {"a": 5.262, "c": 9.673}, "sites": [["K", "2b", 0, 0, 0.25], ["Nb", "2c", 0.5, 0.5, 0], ["F", "4i", 0.2429, 0.2429, 0], ["F", "8o", 0.3181, 0.3181, 0.362]], "relaxed_in": "r²SCAN", "starting_structure": "a calculated one from the Materials Project"}, "ground_state": {"method": "r²SCAN", "program": "dft", "energy_above_hull_meV_per_atom": 0, "magnetic_order": "none"}, "notes_on_the_results": {"notes": ["Of the 5.78 that the ions add to the mean permittivity, 2.06 comes from the vibration at 34 cm⁻¹ (kinetic energy 52% F, 36% Nb and 12% K), 1.66 from that at 76 cm⁻¹ (72% K and 27% F) and 0.71 from that at 137 cm⁻¹ (53% F and 44% K).", "The lowest optical vibration's kinetic energy is 100% F, and the highest one's 69% F and 31% Nb.", "The lowest frequency is too near zero to tell whether the crystal would distort, since for such a vibration a real one under 29 cm⁻¹ can't be told from an imaginary one.", "By site, the lowest vibration's kinetic energy is 55% F2 and 45% F1.", "The structure's symmetry forbids piezoelectricity.", "The remaining notes are on the crystal's structure and ground state.", "The crystal's relaxation began in space group P-4c2 with 16 atoms in the primitive cell, and ended within 0.03 Å of the higher symmetry of space group P4_2/mcm."]}, "run_times": {"this_property": ["r²SCAN DFPT Γ-point phonons, permittivity and Born charges with their ground state (16 atoms, 36 k-points, further k-points of its own for the field's response): 19 s on 16 vCPUs (AMD EPYC)."]}}